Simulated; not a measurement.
{"formula": "Pb6Se5", "space_group": "C2/m", "property": "surface energy and work function", "of": {"face": "(0 1 0)", "termination": "half a plane of Pb2Se, with 2 Pb at 2.01 Å beneath it as cut"}, "method": {"name": "r²SCAN+rVV10 on a slab", "program": "dft", "known_error": "In our r²SCAN tests, work functions were 0.2 eV too low on average and up to 0.7 (37 faces of 16 crystals), and five elements' mean surface energies within 21% of measurement; compounds' are untested."}, "notes": ["The surface stress is rough: in our test on one face of a metal, it went from 0.8 to 1.9 N/m with the mesh and the thickness.", "The cut leaves half of one plane on each side, and a face that ends in a whole plane can have very different values.", "The cut breaks 11.6 Pb–Se (3.03 to 3.06 Å) bonds per nm², for the two new faces together.", "The slab is bare and stoichiometric. A learned potential (PET-OMat) chose its cut and starting positions, from which r²SCAN+rVV10 relaxed it. A reconstruction may have been missed, and no other thickness was tried.", "The values leave out spin–orbit coupling."], "caution": "Some of these results are doubtful; see the notes after them.", "values": {"surface_energy_J_per_m2": 0.37, "work_function_eV": null, "tensile_surface_stress_averaged_over_directions_N_per_m": 0.0, "outer_atoms_move_out_from_slab_middle_A": {"Pb": -0.19, "Se": 0.09}}, "structure": {"cell": {"a": 7.348, "b": 12.75, "c": 7.431, "beta": 109.3}, "sites": [["Pb", "4i", 0.2624, 0, 0.7514], ["Pb", "8j", 0.2341, 0.3424, 0.736], ["Se", "2a", 0, 0, 0], ["Se", "4g", 0, 0.3239, 0], ["Se", "4h", 0, 0.1653, 0.5]], "relaxed_in": "r²SCAN+rVV10", "starting_structure": "a calculated one from the Alexandria database", "slab": {"atoms": 44, "thickness_A": 12.8, "surface_cell": {"a": 8.55, "b": 12.05, "gamma": 90.7}}}, "ground_state": {"method": "r²SCAN+rVV10", "program": "dft", "energy_above_hull_meV_per_atom": 110, "magnetic_order": "none"}, "notes_on_the_results": {"notes": ["The crystal has next to no gap, but the slab has one of 0.28 eV, and its Fermi level is taken at the middle of that. So its levels are unreliable, and aren't given as values.", "The atoms of so soft a crystal can stay where the learned potential left them, with forces under the limit, so the outer atoms' moves are unsure.", "The remaining notes are on the crystal's structure and ground state.", "Spin–orbit coupling takes the ground state's density of states at the Fermi level from 0.08 to 0.15 per eV per atom."]}, "run_times": {"this_property": ["The learned potential PET-OMat, first guess at the structure, which DFT may not use (11 atoms): 7 s on 4 vCPUs (AMD EPYC).", "The learned potential PET-OMat, screening and relaxations of candidate slabs, 3 runs (at most 112 atoms): from 78 s (1 face) to 4.7 min (17 faces) on 16 vCPUs (AMD EPYC), summing to 7.4 min.", "r²SCAN+rVV10 relaxation in a fixed cell, 3 runs (44 atoms, cell with vacuum): from 2.2 min (15 k-points, 7 steps) to 2.9 min (15 k-points, 14 steps) on 16 vCPUs, summing to 7.6 min.", "r²SCAN+rVV10 single point, 5 runs: from 56 s (44 atoms, 35 k-points, cell with vacuum) to 2.8 min (22 atoms, 385 k-points) on 16 vCPUs, summing to 8.5 min.", "r²SCAN+rVV10 single point (11 atoms, 660 k-points): 4.7 min on 4 vCPUs (AMD EPYC 7R13).", "r²SCAN+rVV10 single point with band energies, 3 runs (44 atoms, cell with vacuum): from 86 s (35 k-points, bands at 14 k-points) to 3.2 min (30 k-points, bands at 14 k-points) on 16 vCPUs, summing to 7.5 min.", "Together these used 8.6 vCPU-hours.", "These runs were for 3 cuts of its faces together."]}}